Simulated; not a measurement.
{"formula": "RuOsSb4", "space_group": "P2/m", "property": "refractive index and optical absorption", "method": {"name": "r²SCAN by independent particles, moved to HSE06's gap, without excitons, local fields, phonons or spin–orbit coupling", "program": "dft", "known_error": "In our tests on 54 crystals with direct gaps over 1.2 eV, it missed the refractive index measured below the gap by 3% on average, while Abbe numbers were about a quarter too high, and absorption near the edge was often only half the measured."}, "notes": ["If p, d or f levels of Os and Sb form a band edge, spin–orbit coupling mixes them, which can brighten a weak or forbidden transition, though not one that parity forbids, and can shrink the spread between polarisations.", "The onsets share the error of HSE06's gap. In our tests on 13 compounds of Ru, Rh or Os without moments, to which it gave under 2.3 eV, HSE06's gap was always wider than the measured one, by 0.35 eV on average.", "Coordinates of k are in the reciprocal axes of the conventional cell."], "caution": "Some of these results are doubtful; see the notes after them.", "structure": {"cell": {"a": 5.972, "b": 3.229, "c": 6.719, "beta": 90.07}, "sites": [["Ru", "1a", 0, 0, 0], ["Os", "1h", 0.5, 0.5, 0.5], ["Sb", "2m", 0.1819, 0, 0.6416], ["Sb", "2n", 0.3174, 0.5, 0.1408]], "relaxed_in": "r²SCAN", "starting_structure": "a calculated one from the Open Quantum Materials Database"}, "values": {"refractive_index_at_long_wavelengths": 4.16, "electronic_permittivity": 17.3, "refractive_index_at_589_nm": 4.62, "refractive_index_at_589_nm_by_polarisation": {"along b": 4.2, "along c": 4.59, "along a": 5.05}, "birefringence_at_long_wavelengths": 0.663, "birefringence_at_589_nm": 0.846, "abbe_number": null, "onset_of_direct_absorption_at_1_per_μm_eV": 1.21, "onset_above_band_gap_eV": 0.63, "onset_of_direct_absorption_at_10_per_μm_eV": 1.55, "direct_absorption_at_589_nm_per_μm": 16, "efficiency_of_an_ideal_solar_cell_0.5_μm_thick_by_direct_absorption_percent": 10.9}, "ground_state": {"method": "r²SCAN", "program": "dft", "energy_above_hull_meV_per_atom": 0, "magnetic_order": "none"}, "notes_on_the_results": {"notes": ["Every transition is moved up by 0.47 eV, which makes the least direct gap 1.17 eV, as in HSE06. The band gap in HSE06 is 0.58 eV, and without phonons nothing is absorbed between the two.", "The transition across r²SCAN's least direct gap, at the zone-boundary point k = (0.5, 0.5, −0.5), is weak: its Kane energy 2|p|²/m is 0.43 eV, as a mean over polarisations. The first transition at that point whose mean Kane energy is 1 eV or more lies 1.84 eV higher.", "Some polarisation reaches 1 per μm at 1.17 eV, and at 1.50 eV all of them do, a spread of 0.33 eV. The first polarisation lies at 16° from c and the last along a, 75° apart.", "Up to 8 eV, the mean ε₂, smoothed by 0.1 eV, has a peak of 30 at 4.1 eV.", "Light of 589 nm lies above the direct gap, so the index there is the real part of a complex one, which we haven't tested and which can change fast with the wavelength. The mean index rises by 0.3461 from 656 to 486 nm, for an Abbe number of 10.5, which doesn't count, since the crystal absorbs at or near those wavelengths.", "Sunlight (AM1.5G) offers 63.2 mA/cm² above the band gap of 0.58 eV, of which a film 500 nm thick on a mirror, with no reflection at its front, absorbs 39.2 by direct transitions. With only the radiative loss of a perfect absorber with that gap, a film's efficiency would be 10.9%. With so indirect a gap a real film also absorbs with a phonon's help, as silicon does, and could be far more efficient.", "Spin–orbit coupling, which is left out, widens the band gap by 0.05 eV, but hardly changes the least direct one.", "The remaining notes are on the crystal's structure and ground state.", "In r²SCAN, a gap as narrow as this crystal's is often half the real one, or less."]}, "run_times": {"this_property": ["HSE06 single point with band energies (6 atoms, 108 k-points, bands at 9 k-points): 24 s on 16 vCPUs (Intel Xeon).", "r²SCAN single point with independent-particle optics (6 atoms, 252 k-points, 63-point k-mesh for the optics, 82 bands, k·p interpolation between the k-points): 50 s on 4 vCPUs (Intel Xeon).", "r²SCAN single point with independent-particle optics (6 atoms, 252 k-points, 1 k-point for the optics, 20 empty bands): 30 s on 4 vCPUs (Intel Xeon).", "Together these used 12 vCPU-minutes."]}}